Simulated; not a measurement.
{"formula": "Na2Mg(SO4)2·16H2O", "space_group": "P-1", "property": "band gap under pressure", "method": {"name": "r²SCAN+rVV10, from cells of slightly less and more volume with the shape and atoms relaxed, at 0 K", "program": "dft", "known_error": "In our tests of r²SCAN on nine mostly stiff crystals without moments, the gap's dE/d ln V was on average 1.0 eV from the measured one and its dE/dP 7 meV per GPa, though a soft crystal's error per GPa can be many times that."}, "notes": ["Its molecules, chains or layers are only weakly bound to one another, so the modulus, and any slope per GPa, is rough.", "The remaining notes are on the crystal's structure and ground state.", "The gap in r²SCAN+rVV10 is typically 20 to 30% too narrow, by our tests."], "caution": "Some of these results are doubtful; see the notes after them.", "values": {"gap_slope_with_pressure_meV_per_GPa": null, "gap_slope_with_log_volume_eV": null, "least_direct_gap_slope_with_log_volume_eV": null, "hydrostatic_bulk_modulus_GPa": 28.0}, "structure": {"cell": {"a": 6.492, "b": 6.547, "c": 14.309, "alpha": 87.62, "beta": 79.43, "gamma": 65.73}, "sites": [["Na", "2i", 0.2503, 0.9476, 0.5494], ["Mg", "1a", 0, 0, 0], ["H", "2i", 0.0825, 0.9651, 0.8065], ["H", "2i", 0.144, 0.0712, 0.1662], ["H", "2i", 0.1736, 0.1979, 0.7229], ["H", "2i", 0.1841, 0.576, 0.667], ["H", "2i", 0.2055, 0.762, 0.3691], ["H", "2i", 0.1846, 0.5485, 0.9694], ["H", "2i", 0.1993, 0.5959, 0.0732], ["H", "2i", 0.2033, 0.997, 0.3492], ["H", "2i", 0.214, 0.422, 0.8344], ["H", "2i", 0.3223, 0.3722, 0.5401], ["H", "2i", 0.2878, 0.3315, 0.4399], ["H", "2i", 0.356, 0.0964, 0.9204], ["H", "2i", 0.4052, 0.9926, 0.7275], ["H", "2i", 0.4303, 0.5674, 0.642], ["H", "2i", 0.443, 0.8333, 0.9148], ["H", "2i", 0.4486, 0.4203, 0.85], ["S", "2i", 0.2387, 0.3927, 0.2449], ["O", "2i", 0.0116, 0.4883, 0.7543], ["O", "2i", 0.0253, 0.0533, 0.1394], ["O", "2i", 0.1179, 0.6632, 0.0213], ["O", "2i", 0.1603, 0.9086, 0.3992], ["O", "2i", 0.2538, 0.0359, 0.7109], ["O", "2i", 0.296, 0.5911, 0.6144], ["O", "2i", 0.3003, 0.1484, 0.2512], ["O", "2i", 0.2961, 0.4754, 0.3271], ["O", "2i", 0.3267, 0.9697, 0.9481], ["O", "2i", 0.3318, 0.254, 0.4972], ["O", "2i", 0.3346, 0.3594, 0.8723], ["O", "2i", 0.3688, 0.4343, 0.1552]], "relaxed_in": "r²SCAN+rVV10", "starting_structure": "a measured one from the Crystallography Open Database"}, "ground_state": {"method": "r²SCAN+rVV10", "program": "dft", "energy_above_hull_meV_per_atom": 3, "band_gap_eV": 5.87, "magnetic_order": "none"}, "notes_on_the_results": {"notes": ["With 2% less and more volume (steps of 0.02 in ln V), and the shape and atoms relaxed, the pressure changes by +0.57 and −0.55 GPa, which is a bulk modulus of 28.0 GPa. Each 1% of volume changes a by 0.41%, b by 0.15% and c by 0.28%, and the angles too.", "The r²SCAN+rVV10 gap changes by +79 meV when squeezed and by −98 meV when stretched. Those make no single slope. The squeezed side alone gives a dE/d ln V of −3.95 eV and the stretched side −4.92, and neither counts as a result.", "The least direct gap changes by +72 meV when squeezed and by −107 meV when stretched. Those make no single slope. The squeezed side alone gives a dE/d ln V of −3.58 eV and the stretched side −5.37, and neither counts as a result."]}, "run_times": {"this_property": ["r²SCAN+rVV10 relaxation in a fixed cell, 11 runs (61 atoms, 72 k-points): from 24 s (1 step) to 66 s (6 steps) on 16 vCPUs (AMD EPYC), summing to 9.0 min.", "r²SCAN+rVV10 single point with band energies, 3 runs (61 atoms, 24 k-points, bands at 55 k-points): 20 to 23 s each on 16 vCPUs (AMD EPYC), summing to 63 s.", "Together these used 2.7 vCPU-hours."]}}